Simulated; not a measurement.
{"property": "binding energies and charge levels of a defect pair", "host": "α-quartz SiO₂", "formula": "SiO2", "space_group": "P3_221", "defect": "Ga on a site of Si next to Hf on a site of Si", "symbol": "Ga_Si–Hf_Si", "method": "The defects' values and the gaps are calculated by DFT, and not measured. The main ones are the hybrid HSE06's, with PBE0's and r²SCAN's beside them where those were obtained. The program is the DFT code, a plane-wave PAW code, at 420 eV, with one mean-value k-point in each supercell. In every functional the cell is held at r²SCAN's lattice, and the host's sites and the distances between them are r²SCAN's. At each charge r²SCAN relaxed many starts in the small cell (sites, bonds made or broken, spins and random moves), and the best of those in the main cell. HSE06 then relaxed the best few at the charges that might be stable, with further starts where a carrier might settle on one atom. PBE0, whose gap is wider, relaxed HSE06's lowest states again. Charged cells have Kumagai and Oba's correction (Phys. Rev. B 89, 195205), by our own code, with the static permittivity. Band edges are the perfect crystal's in the same functional, a hybrid's from a coarse mesh plus r²SCAN's change to a fine one, and they aren't shifted to the measured gap. As a check of the size, r²SCAN's lowest structures were relaxed again in the large cell. There is no spin–orbit coupling, dispersion term or vibrational energy. Each run's spin is collinear and fixed. Open shells with no net spin were tried only on dangling bonds in a covalent crystal, or where some moments had turned over by themselves. Holes on separate anions were mostly tried only with parallel spins, so their net spin is undecided.", "known_error": "Against 60 measured levels of pairs, most of them in Si and none a deep one in an oxide, this method's HSE06 missed by 0.09 eV on average and by at most 0.42, so close levels or spins may be in the wrong order, and 14 of the 60 came out metastable or at or beyond a band's edge. Against 18 measured binding energies HSE06 missed by 0.21 eV on average and by at most 0.74, nearly always binding too strongly. Other functionals' values weren't checked against measurements. Levels in wide-gap oxides and nitrides are probably less sure, since they move with the share of exact exchange. The large cell moved about 95% of r²SCAN's levels and bindings by 0.09 eV or less, though it tends to move a layered host's further. Searching 61 defects again, with three times the random moves, found a lower state in HSE06 for 5 of them, by 0.2 to 0.5 eV, and at 7 of 183 stable charges.", "definitions": "The two parts are nearest neighbours of their kinds of site, except where an atom has left its site and joins them, and an interstitial lies beside its partner or on an atom beside it. A binding energy is the separate parts' energy less the pair's, so it's positive where they attract. At a fixed charge the parts share it in the cheapest way that their counted states allow, which may leave a hole (h⁺) or an electron (e⁻) to the crystal. At a given Fermi level each has its own stable charge, and electrons come and go at that level. A neutral defect is the lowest of its neutral state and its charged ones with their carriers given to the crystal, at the band's edge or self-trapped. Each charge has the lowest sites, shape and spin that were found for it, so a level may join states on unlike sites. Levels are thermodynamic. Stable charges, structures and unlabelled values are HSE06's. A level at or just beyond an edge is of a localised state, and may lie inside the real gap, above all where HSE06's is too narrow. Another functional's values are for the same charges, from its own valence band, and may lie outside its own gap. They're left out where no such state was obtained in it, or its lowest isn't counted. A state isn't counted if a carrier has over 30% of its weight spread on the far half of the atoms, so shallow, hydrogen-like levels are missing, and such a donor or acceptor shows as charged across the gap. Nor is one in which the host breaks down at an extreme charge, by joining its anions with more holes than the parts bring or by further atoms leaving their sites, though most that have a milder charge's shape do count, as do most pairs with v_O at +2. Such states weren't searched in full. A state's energy is its cell's less the perfect cell's, with its electrons exchanged at the valence band's top and no reservoir for its atoms. Its nearest atoms are in Å from its middle. An atom's moment is the spin in its share of the cell, which can be a neighbour's dangling bond's. A small v is a vacancy.", "notes_with_values_in_HSE06_unless_they_name_another_method": ["Some of these results are doubtful; see the notes after them."], "band_gap_eV": {"HSE06": 7.78, "PBE0": 8.55, "r2SCAN": 6.6}, "binding_energies": {"at_fixed_charge": [{"reaction": "Ga_Si(+1) + Hf_Si(0) → Ga_Si–Hf_Si(+1)", "doubt": "Undecided, since in HSE06 it would move by +1.0 eV with the rearranged states that aren't counted.", "binding_eV": {"HSE06": 0.39, "PBE0": 0.41}}, {"reaction": "Ga_Si(0) + Hf_Si(0) → Ga_Si–Hf_Si(0)", "binding_eV": {"HSE06": 0.35, "PBE0": 0.36, "r2SCAN": 0.07, "r2SCAN_in_the_large_cell": 0.04}}, {"reaction": "Ga_Si(-1) + Hf_Si(0) → Ga_Si–Hf_Si(-1)", "binding_eV": {"HSE06": -0.17, "PBE0": -0.16, "r2SCAN": -0.14, "r2SCAN_in_the_large_cell": -0.11}}], "by_fermi_level_in_HSE06": [{"fermi_level": "the valence band's top", "reaction": "Ga_Si(+1) + Hf_Si(0) → Ga_Si–Hf_Si(+1)", "doubt": "Undecided, since in HSE06 it would move by +1.7 eV with the rearranged states that aren't counted.", "binding_eV": {"HSE06": 0.39}}, {"fermi_level": "mid-gap", "reaction": "Ga_Si(-1) + Hf_Si(0) → Ga_Si–Hf_Si(-1)", "binding_eV": {"HSE06": -0.17}}, {"fermi_level": "the conduction band's bottom", "reaction": "Ga_Si(-1) + Hf_Si(0) → Ga_Si–Hf_Si(-1)", "binding_eV": {"HSE06": -0.17}}], "between_neutral_defects_in_HSE06": {"binding_eV": {"HSE06": 0.35}, "with_their_carriers_in_the_crystal": []}}, "stable_charges_in_HSE06": [1, 0, -1], "charge_transition_levels": [{"transition": "(+1/0)", "above_valence_band_eV": {"HSE06": 0.19, "PBE0": 0.58}, "below_conduction_band_in_HSE06_eV": 7.59}, {"transition": "(0/-1)", "above_valence_band_eV": {"HSE06": 1.89, "PBE0": 2.3, "r2SCAN": 1.0, "r2SCAN_in_the_large_cell": 0.96}, "below_conduction_band_in_HSE06_eV": 5.89}], "parts_alone": {"Ga_Si": {"stable_charges_in_HSE06": [1, 0, -1], "charge_transition_levels": [{"transition": "(+1/0)", "above_valence_band_eV": {"HSE06": 0.15, "PBE0": 0.53, "r2SCAN": -0.18, "r2SCAN_in_the_large_cell": -0.16}, "below_conduction_band_in_HSE06_eV": 7.63}, {"transition": "(0/-1)", "above_valence_band_eV": {"HSE06": 1.38, "PBE0": 1.77, "r2SCAN": 0.79, "r2SCAN_in_the_large_cell": 0.81}, "below_conduction_band_in_HSE06_eV": 6.4}]}, "Hf_Si": {"stable_charges_in_HSE06": [0], "charge_transition_levels": [], "levels_at_or_just_beyond_an_edge_in_HSE06": [{"transition": "(0/-1)", "above_valence_band_eV": {"HSE06": 7.77, "PBE0": 8.18, "r2SCAN": 6.81, "r2SCAN_in_the_large_cell": 6.85}, "below_conduction_band_in_HSE06_eV": 0.01, "below_conduction_band_in_PBE0_eV": 0.37}]}}, "states": [{"method": "HSE06", "charge": 2, "stable_for_fermi_levels_eV": null, "net_spin_μB": 3, "structure": "One Ga lies on a 4-fold site of Si, with 4 O at 1.73 to 2.09 Å. One Hf lies between the sites, with 6 O at 1.90 to 2.73 Å. A 4-fold site of Si is empty, 3.02 Å from the Ga and 1.56 Å from the Hf. Those two atoms are 4.39 Å apart. Its largest moments, in μB, are 1.84 on O and 0.85 on O.", "energy_eV": {"HSE06": -18226.435}, "of_which_Kumagai_Oba_correction_eV": 1.802}, {"method": "HSE06", "charge": 1, "stable_for_fermi_levels_eV": [0.0, 0.19], "net_spin_μB": 2, "structure": "One Ga lies on a 4-fold site of Si, with 4 O at 1.73 to 1.93 Å. One Hf lies between the sites, with 5 O at 1.87 to 2.20 Å. A 4-fold site of Si is empty, 4.59 Å from the Ga and 1.70 Å from the Hf. Those two atoms are 2.98 Å apart. Its largest moments, in μB, are 0.96 on O and 0.82 on O.", "energy_eV": {"HSE06": -18226.995}, "of_which_Kumagai_Oba_correction_eV": 0.579, "nearest_atoms": ["Ga -1.91 1.35 -0.94", "Hf 0.23 -0.47 0.08", "O 2.79 -1.46 1.94", "O -2.83 1.62 -2.37", "O -1.77 2.32 0.51", "O 2.28 -0.10 -0.63", "O 0.69 -2.32 0.29", "O 0.55 0.47 1.66", "O -1.89 -0.38 -0.09", "O -0.12 0.88 -1.49"], "next_state_found": {"method": "HSE06", "higher_by_eV": {"HSE06": 0.05}, "net_spin_μB": 2, "structure": "One Ga lies on a 4-fold site of Si, with 4 O at 1.72 to 1.94 Å. One Hf lies between the sites, with 5 O at 1.89 to 2.39 Å. A 4-fold site of Si is empty, 4.42 Å from the Ga and 1.34 Å from the Hf. Those two atoms are 3.12 Å apart. Its largest moments, in μB, are 0.93 on O and 0.86 on O."}}, {"method": "HSE06", "charge": 0, "stable_for_fermi_levels_eV": [0.19, 1.89], "net_spin_μB": 1, "structure": "One Ga lies on a 4-fold site of Si, with 4 O at 1.74 to 1.90 Å. One Hf lies between the sites, with 5 O at 1.89 to 2.30 Å. A 4-fold site of Si is empty, 4.48 Å from the Ga and 1.47 Å from the Hf. Those two atoms are 3.07 Å apart. Its largest moments, in μB, are 0.93 on O.", "energy_eV": {"HSE06": -18226.804}, "of_which_Kumagai_Oba_correction_eV": 0, "nearest_atoms": ["Ga -1.95 1.30 -0.92", "Hf 0.39 -0.43 0.07", "O 2.51 -1.46 2.07", "O 2.22 -0.12 -0.55", "O -2.91 1.59 -2.34", "O -1.95 2.37 0.48", "O -1.90 -0.39 -0.10", "O 0.33 0.47 1.73", "O -0.17 0.93 -1.47", "O 0.39 -2.35 0.18"], "next_state_found": {"method": "HSE06", "higher_by_eV": {"HSE06": 0.24}, "net_spin_μB": 1, "structure": "One Hf lies 0.30 Å from a 4-fold site of Si, with 4 O at 1.90 to 2.03 Å. One Ga lies 0.55 Å from a 4-fold site of Si, with 4 O at 1.75 to 1.93 Å. Those two atoms are 3.39 Å apart. Its largest moments, in μB, are 0.78 on O and 0.18 on O."}}, {"method": "HSE06", "charge": -1, "stable_for_fermi_levels_eV": [1.89, 7.78], "net_spin_μB": 0, "structure": "One Hf lies on a 4-fold site of Si, with 4 O at 1.86 to 1.95 Å. One Ga lies 0.31 Å from a 4-fold site of Si, with 4 O at 1.79 to 1.81 Å. Those two atoms are 3.27 Å apart.", "energy_eV": {"HSE06": -18224.911}, "of_which_Kumagai_Oba_correction_eV": 0.128, "nearest_atoms": ["Hf 0.42 -1.27 -0.95", "Ga -0.42 1.27 0.95", "O -1.01 2.84 0.31", "O -1.32 0.61 2.37", "O 1.33 1.27 1.37", "O -0.71 0.11 -0.42", "O -0.67 -2.69 -1.66", "O 1.61 -0.65 -2.35", "O 1.57 -1.93 0.48"]}, {"method": "HSE06", "charge": -2, "stable_for_fermi_levels_eV": null, "net_spin_μB": 1, "structure": "One Ga lies on a 4-fold site of Si, with 4 O at 1.85 to 1.97 Å. One Hf lies 0.39 Å from a 4-fold site of Si, with 4 O at 1.91 to 2.00 Å. Those two atoms are 2.79 Å apart. Its largest moments, in μB, are 0.31 on Ga, 0.23 on Hf, 0.15 on O and 0.10 on O.", "energy_eV": {"HSE06": -18216.272}, "of_which_Kumagai_Oba_correction_eV": 0.952}], "search": {"charges_tried": [-3, -2, -1, 0, 1, 2], "r2SCAN_relaxations_in_the_small_cell": 331, "r2SCAN_relaxations_in_the_main_cell": 52, "HSE06_relaxations": 31}, "host_crystal": {"lattice": "relaxed in r²SCAN", "primitive_cell_Å": ["4.9208 0.0000 0.0000", "-2.4604 4.2615 0.0000", "0.0000 0.0000 5.4165"], "atoms_Å": ["Si 2.3079 0.0000 3.6110", "Si -1.1539 1.9987 1.8055", "Si 1.3064 2.2628 0.0000", "O -1.0889 3.1153 2.9720", "O 0.3069 1.7608 1.1665", "O 0.7820 3.6469 4.7775", "O 3.2424 0.6146 2.4444", "O 1.3715 1.1462 4.2499", "O 2.7673 2.5007 0.6389"], "static_permittivity_in_r2SCAN_xx_yy_zz": [4.4, 4.4, 4.6], "supercells": {"small": {"atoms": 72, "nearest_image_Å": 10.1}, "main": {"atoms": 144, "nearest_image_Å": 13, "matrix": [[-2, 1, 0], [-2, -3, 0], [2, 1, 2]], "k_point": [0.23, -0.23, -0.25]}, "large": {"atoms": 288, "nearest_image_Å": 16.9}}}, "notes_on_the_results": {"notes_with_values_in_HSE06_unless_they_name_another_method": ["Ga_Si–Hf_Si(+1) has rearranged so that its parts' sites are 4.39 Å apart, against 3.06 Å for the nearest such sites, so its binding and levels aren't those of a plain pair on nearest sites. One on neighbouring sites was 0.23 eV higher.", "Ga_Si–Hf_Si(0) has rearranged so that its parts' sites are 4.39 Å apart, against 3.06 Å for the nearest such sites, so its binding and levels aren't those of a plain pair on nearest sites. One on neighbouring sites was 0.24 eV higher.", "Ga_Si–Hf_Si(-1) was, in r²SCAN, 0.38 eV lower with its parts further apart, which isn't counted.", "Ga_Si–Hf_Si(-1) was, in HSE06, 0.41 eV lower with its parts further apart, which isn't counted.", "Ga_Si–Hf_Si(-3) has a state in which atoms of the host have left their sites, which isn't counted, whether the host or a guest holds the further electrons. It would lie under the more positive charges for a Fermi level above 7.59 eV.", "Ga_Si–Hf_Si(+1) has a state in which atoms of the host have joined or left their sites to take the further holes, which isn't counted. It would lie under the less positive charges for a Fermi level below 1.18 eV. The state that is given lies 0.99 eV above it.", "Ga_Si–Hf_Si(+2) has a state in which atoms of the host have joined or left their sites to take the further holes, which isn't counted. It would lie under the less positive charges for a Fermi level below 0.95 eV.", "Hf_Si(-2) has a state in which atoms of the host have left their sites to take the further electrons, which isn't counted. It would lie under the more positive charges for a Fermi level above 7.18 eV."]}, "run_times": ["search of many r²SCAN relaxations, four at a time, in the small cell, 8 runs (72 atoms): 669 to 1,702 s each on 16 vCPUs (AMD EPYC).", "r²SCAN relaxation, in the main cell, 53 runs: 29 to 502 s each on 8 vCPUs (AMD EPYC, Intel Xeon).", "HSE06 band edges, in the primitive cell (9 atoms): 14 s on 32 vCPUs (AMD EPYC).", "r²SCAN band edges, in the primitive cell, 2 runs (9 atoms): 5 to 16 s each on 32 vCPUs (AMD EPYC).", "HSE06 relaxation, in the main cell, 32 runs: 5 to 27 s each on one H100.", "r²SCAN relaxation, in the large cell: 27 s on 32 vCPUs (AMD EPYC).", "r²SCAN relaxation, in the large cell, 3 runs: 6 to 14 s each on one H100.", "PBE0 relaxation, in the main cell, 4 runs: 5 to 10 s each on one H100.", "PBE0 band edges, in the primitive cell (9 atoms): 12 s on 32 vCPUs (AMD EPYC)."]}